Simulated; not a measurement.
{"formula": "Ta3Fe2", "space_group": "P4/mmm", "property": "plasma frequency and Fermi velocity", "method": {"name": "r²SCAN", "program": "The DFT code and BoltzTraP2 26.3.1", "known_error": "In our tests on 28 metals, its plasma frequencies missed the measured ones by 13% in the median and were mostly too high, most of all in the magnets Fe and FeSn, at 1.7 and 2.6 times the measured."}, "notes": ["BoltzTraP2 interpolated the bands from 891 irreducible k-points. The sums over the Fermi surface are at 300 K, without spin–orbit coupling. The plasma frequency is Drude's, unscreened. All electrons are taken to have one mean free path λ, which isn't calculated. Correlations that make electrons heavier are left out.", "These are the figures of the magnetic order that is given, and can change much with that order.", "The remaining notes are on the crystal's structure and ground state.", "r²SCAN puts the magnetic metals Cr, Fe and Co too low in energy beside many of their compounds, so one that has been made can seem unstable, most of all where that element is among its competing phases.", "r²SCAN can give a metal moments that are too large, or that the real one lacks, and can choose the wrong order."], "caution": "The crystal's structure or ground state is in some doubt; see the notes after the results.", "values": {"plasma_frequency_eV": 4.26, "rms_fermi_velocity_1e5_m_per_s": 4.12, "resistivity_times_mean_free_path_1e-16_ohm_m2": 11.9, "lowest_plasma_frequency_eV": 2.78, "highest_plasma_frequency_eV": 4.83, "resistivity_times_mean_free_path_along_best_axis_1e-16_ohm_m2": 9.34, "resistivity_times_mean_free_path_along_worst_axis_1e-16_ohm_m2": 26.9, "spin_polarisation_of_current_percent": 22}, "structure": {"cell": {"a": 3.087, "c": 15.936}, "sites": [["Ta", "1a", 0, 0, 0], ["Ta", "1d", 0.5, 0.5, 0.5], ["Ta", "2g", 0, 0, 0.1906], ["Ta", "2g", 0, 0, 0.3828], ["Fe", "2h", 0.5, 0.5, 0.096], ["Fe", "2h", 0.5, 0.5, 0.2887]], "relaxed_in": "r²SCAN", "starting_structure": "a calculated one from the Alexandria database"}, "ground_state": {"method": "r²SCAN", "program": "dft", "energy_above_hull_meV_per_atom": 54, "magnetic_order": "ferromagnetic", "kind_of_order_is_decided_in_this_method": false}, "notes_on_the_results": {"notes": ["The plasma frequency is 4.83 eV in the ab plane and 2.78 along c, with a root mean square of 4.26.", "The resistivity times λ is 9.34 × 10⁻¹⁶ Ω m² in the ab plane and 26.9 along c, with a harmonic mean of 11.9.", "The mean plasma frequency is 3.33 eV for the majority spin and 2.65 eV for the minority spin, which add in squares. In these sums the two spins have 0.46 and 0.15 states per eV and atom, with root-mean-square velocities of 3.72 and 5.14 × 10⁵ m/s. With one relaxation time, the current's spin polarisation is 22%, in favour of the majority spin.", "The remaining notes are on the crystal's structure and ground state.", "Learned potentials relaxed some other structures of this formula and put them higher, and DFT didn't calculate them, so one may still be lower.", "The magnetic order is undecided, since the lowest states are too close to rank with confidence."]}, "run_times": {"this_property": ["r²SCAN single point with band energies, 8 runs (10 atoms, 576 k-points, spin-polarised): from 15 s (bands at 144 k-points) to 37 s (bands at 320 k-points) on 16 vCPUs (AMD EPYC), summing to 3.7 min.", "BoltzTraP2, band interpolation and Boltzmann transport, 4 runs (10 atoms): from 7 s (18 bands, 144 irreducible k-points) to 17 s (18 bands, 891 irreducible k-points) on 4 vCPUs (AMD EPYC), summing to 40 s.", "Together these used 62 vCPU-minutes."]}}